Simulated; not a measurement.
{"formula": "WN2", "space_group": "Fd-3m", "property": "doping limits", "method": {"name": "r²SCAN supercells of the charged native defects, at one k-point, corrected for their size, and set against HSE06's band edges", "program": "VASP 6.6.1, with our DFT code for the band edges and the permittivity, and pydefect 0.10.1 for the correction", "known_error": "Where two crystals' limits differed by 0.75 eV or more, the one with the lower value had reached the higher measured carrier density in 26 of 26 p-type pairs, mostly against three oxides, and 36 of 47 n-type ones, and in wide gaps the limits can be too hopeful by 0.7 eV or more."}, "notes": ["The limits are from vacancies of W and N; interstitial W and N; the antisites N on W and W on N. Net charges are in brackets, with any spin. With its electrons paired, each is taken at its usual charges, or, if it has none, at growing charges of both signs, up to one that is too great for it, and beyond 4 only as far as its ions' full charges lead. Unpaired electrons are tried where one of those states has a level for them. A listed state needn't be the defect's stable one anywhere in the gap, and at a high charge may include carriers that the host traps beside it. The supercell has 48 atoms, and its images lie 12.0 Å apart. There, at one mean-value k-point, away from Γ, VASP relaxed 50 defect structures with PBEsol, and then, with r²SCAN, each defect's best at each charge that it held. A relaxation stops, often at its first step in the second functional, once it is predicted to gain under 4 meV more in the first or 8 meV in the second, and that gain is counted. One that runs out of steps may have up to 50 meV left. The size correction (after Kumagai and Oba) uses a static permittivity of 24.", "A limit is the Fermi level at which the first of these native defects costs nothing, and says nothing of whether a dopant dissolves or is shallow."], "caution": "The crystal's structure or ground state is in some doubt; see the notes after the results.", "values": {"host_band_gap_eV": 1.38, "p_type_limit_above_valence_band_eV": null, "n_type_limit_below_conduction_band_eV": null, "growth_for_these_limits": "the only one that competing phases leave"}, "structure": {"origin_choice": 2, "cell": {"a": 8.504}, "sites": [["W", "8a", 0.125, 0.125, 0.125], ["N", "16c", 0, 0, 0]], "relaxed_in": "r²SCAN", "starting_structure": "a calculated one from the Materials Project"}, "ground_state": {"method": "r²SCAN", "program": "our DFT code", "energy_above_hull_meV_per_atom": 166, "magnetic_order": "none"}, "notes_on_the_results": {"notes": ["Aligned by the mean electrostatic potential, HSE06's valence-band top lies 0.37 eV below r²SCAN's, and its conduction-band bottom 0.14 eV above r²SCAN's, whose gap is 0.87 eV with the supercell's settings. These values leave out spin–orbit coupling, which narrows the ground state's gap by 0.05 eV. The chemical potentials are bounded by the crystal's competing phases, calculated in our DFT code with r²SCAN at 0 K, and by N₂ at 1000 K and 1 bar, with free energies from CODATA and the NIST-JANAF tables. Any lower form of its own formula is ignored. These energies put the crystal 163 meV per atom above its competing phases of other formulas, so it is taken as level with them, which narrows the chemical potentials' range or fixes them. No growth is in equilibrium with so unstable a crystal. Its own atoms' chemical potentials are on average 0.16 eV higher than those that are used, and one element's may be many times that, which could shift a limit either way.", "p-type limit: not settled, since the whole cell rearranged around interstitial W (4+), W on N (5+) and W on N (4+), which might pin first. The structures that did settle put it at −0.41 eV or more, counted from the valence-band top into the gap. Only with the Fermi level at that value would interstitial N (2+, spin 1/2) cost nothing. This is with chemical potentials, counted from the elements at 0 K, of −1.40 eV for W and 0.00 eV for N, in equilibrium with solid W₂N₃ from the Materials Project. By these energies the crystal can't form from N₂ at 1000 K and 1 bar (−1.03 eV for N).", "In that growth, with the Fermi level at the valence-band top, the formation energies, in the order in which the donors would pin it, are 0.81 eV for interstitial N (2+, spin 1/2), 0.96 eV for interstitial N (+), 3.79 eV for W on N (3+), 1.50 eV for the N vacancy (+), 4.75 eV for W on N (2+, spin 1/2), 8.56 eV for N on W (3+) and 6.81 eV for N on W (+, spin 1). Where a defect costs more at a greater charge, by these energies it never takes that charge with the Fermi level in the gap. For W on N (+) there is only a rough estimate from PBEsol, by which it would pin the Fermi level later. Interstitial N (2+, spin 1/2) has 1 N at 1.21 Å, and one N atom has moved 0.8 Å towards it.", "n-type limit: not settled, since the whole cell rearranged around the W vacancy (6−) and N on W (3−), which might pin first. The structures that did settle put it at −2.93 eV or more, counted from the conduction-band bottom into the gap. Only with the Fermi level at that value would interstitial N (−) cost nothing. This is in the same growth.", "In that growth, with the Fermi level at the conduction-band bottom, the formation energies, in the order in which the acceptors would pin it, are 2.93 eV for interstitial N (−), 6.63 eV for N on W (−) and 8.45 eV for W on N (−). Interstitial N (−) has 1 N at 1.33 Å.", "The N vacancy (3+), the N vacancy (2+), interstitial N (3+), interstitial W (6+), interstitial W (5+), N on W (2+) and W on N (7+) are left out, since each doesn't hold that charge here, and takes electrons from the valence band or from distant atoms. The N vacancy (3−), the N vacancy (−), the N vacancy (2−), interstitial N (3−), interstitial N (2−), N on W (5−), N on W (4−), W on N (3−) and W on N (2−) are left out, since each doesn't hold that charge here, and gives electrons to the conduction band or to distant atoms. Whether a defect holds a charge was tested only in PBEsol or r²SCAN, so a state that is left out might be held with the Fermi level between r²SCAN's band edge and HSE06's. A hole or an electron in a wide orbital that is made of a band's own states is taken to move with that band's edge from r²SCAN to HSE06. The formation energies above include that change, which is 0.28 eV for interstitial N (−).", "The remaining notes are on the crystal's structure and ground state.", "The crystal's relaxation moved far from the starting structure.", "The crystal's relaxation began in space group I-42d with 6 atoms in the primitive cell, and ended within 0.03 Å of the higher symmetry of space group Fd-3m.", "Another structure of this formula, one from the Materials Project in space group P6_3/mmc, lies 59 meV per atom below the crystal.", "At its size, the gap in r²SCAN is typically 20 to 40% too narrow, by our tests, and can be under half the real one."]}, "run_times": {"this_property": ["Our DFT code, r²SCAN single point (6 atoms, 6×6×6 k-mesh): 8 s on 4 vCPUs (AMD EPYC).", "Our DFT code, HSE06 single point with band energies (6 atoms, 5×5×5 k-mesh, bands at 1 k-point): 33 s on 16 vCPUs (AMD EPYC).", "Our DFT code, HSE06 single point (6 atoms, 5×5×5 k-mesh): 28 s on 16 vCPUs (AMD EPYC).", "Our DFT code, r²SCAN single point with band energies (6 atoms, 5×5×5 k-mesh, bands at 4 k-points): 5 s on 4 vCPUs (AMD EPYC).", "Our DFT code, r²SCAN DFPT Γ-point phonons, permittivity and Born charges with their ground state (6 atoms, 5×5×5 k-mesh, 8×8×8 k-mesh for the density and further k-points of its own for the field's response): 36 s on 16 vCPUs (AMD EPYC).", "pydefect, finite-size charge corrections, 62 runs: 2 to 3 s each on 4 vCPUs, summing to 2.3 min.", "Its runs, timed or not, include those on the perfect crystal, and any on an element, but not those behind its hull of competing phases."]}}